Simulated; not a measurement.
{"formula": "K2AmF6", "space_group": "Immm", "property": "refractive index and optical absorption", "method": {"name": "r²SCAN by independent particles, moved to HSE06's gap, without excitons, local fields, phonons or spin–orbit coupling", "program": "dft", "known_error": "We have no test on magnets, and in our tests on 54 other crystals with direct gaps over 1.2 eV, it missed the refractive index measured below the gap by 3% on average."}, "notes": ["Spin–orbit coupling, which is left out, splits a partly filled f shell, and may change the gap and this spectrum markedly.", "The onsets share the error of HSE06's gap. We have no test on such magnets, and in our tests on four magnetic dioxides of actinides HSE06 missed the measured gap by 0.3 eV on average.", "The remaining notes are on the crystal's structure and ground state.", "Nearly all the compounds of Am from which the hull is built are copies of like elements' compounds, so a missing competing phase is likelier than usual.", "A partly filled 5f shell has several states in r²SCAN, and a calculation can end in one that is up to 0.1 eV per atom above the lowest, with another gap and another ranking of the magnetic orders. In our tests against measurement, r²SCAN bound trivalent americium too weakly, by about 0.8 eV for each Am atom, and tetravalent by 0.4. So it can make americium divalent where it really isn't.", "r²SCAN puts the filled 5f levels of americium too high and the empty ones too low, so the real gap may be much wider than r²SCAN's, as it was by 1.5 to 2 eV in our tests of three dioxides.", "With spin–orbit coupling a gap in r²SCAN is usually too narrow, so it needn't be nearer the real one than the gap without.", "r²SCAN can choose the wrong magnetic order, or give one to a crystal that really has none."], "caution": "Some of these results are doubtful; see the notes after them.", "values": {"refractive_index_at_long_wavelengths": 1.5, "electronic_permittivity": 2.26, "refractive_index_at_589_nm": 1.52, "refractive_index_at_589_nm_by_polarisation": {"along a": 1.48, "along b": 1.52, "along c": 1.54}, "birefringence_at_long_wavelengths": 0.057, "birefringence_at_589_nm": 0.061, "abbe_number": 57, "onset_of_direct_absorption_at_1_per_μm_eV": 5.15, "onset_above_band_gap_eV": 1.54, "onset_of_direct_absorption_at_10_per_μm_eV": 5.94, "direct_absorption_at_589_nm_per_μm": 0, "efficiency_of_an_ideal_solar_cell_0.5_μm_thick_by_direct_absorption_percent": 0.0}, "structure": {"cell": {"a": 4.078, "b": 6.087, "c": 12.131}, "sites": [["K", "4i", 0, 0, 0.3345], ["Am", "2a", 0, 0, 0], ["F", "4h", 0, 0.2981, 0.5], ["F", "8l", 0, 0.2218, 0.1398]], "relaxed_in": "r²SCAN", "starting_structure": "a guess, made by putting other elements into another crystal's structure, with its cell estimated from like compounds, by learned potentials and a fit to DFT's volumes"}, "ground_state": {"method": "r²SCAN", "program": "dft", "energy_above_hull_meV_per_atom": 0, "magnetic_order": "antiferromagnetic"}, "notes_on_the_results": {"notes": ["Every transition is moved up by 2.35 eV, which makes the least direct gap 3.61 eV, as in HSE06. That is also its band gap.", "The transition across r²SCAN's least direct gap is forbidden or nearly so: its Kane energy 2|p|²/m is under 0.01 eV. No transition at that point up to 3.0 eV higher has a mean Kane energy of 1 eV.", "Direct absorption that is under 1 per μm, but can still matter in a thick piece, begins at the least direct gap of 3.61 eV.", "Some polarisation reaches 1 per μm at 5.08 eV, and at 5.52 eV all of them do, a spread of 0.44 eV. By axis, it is first reached at 5.22 eV along a, 5.08 eV along b and 5.52 eV along c.", "Up to 11 eV, the mean ε₂, smoothed by 0.1 eV, has 6 peaks, of which the lowest in energy and the most prominent are 0.27 at 5.4 eV, 1.4 at 7.3 eV, 2.1 at 7.8 eV and 1.6 at 9.8 eV.", "The shift exceeds the gap that it corrects, so the strength of the absorption near the edge is uncertain. Where that absorption is strong, the index is uncertain too, even at long wavelengths. In a magnet one shift for all transitions is crude, and those within an ion's own shell, which colour many such crystals, are missing. With Am, spin–orbit coupling could lower the edge by anything from almost nothing to about 1.2 eV, and no value from this spectrum is corrected for that. If p, d or f levels of Am form a band edge, spin–orbit coupling mixes them, which can brighten a weak or forbidden transition, though not one that parity forbids, and can shrink the spread between polarisations. r²SCAN misplaces the f levels of Am, so the transitions from or to them are unreliable.", "The remaining notes are on the crystal's structure and ground state.", "The ground state's moments on americium are the spins alone, without the orbital moments that spin–orbit coupling brings. The real moments on americium, and their order, may be quite different, or they may vanish."]}, "run_times": {"this_property": ["HSE06 single point with band energies, 2 runs (18 atoms, 30 k-points, bands at 5 k-points, spin-polarised): 2.6 to 2.9 min each on 16 vCPUs (AMD EPYC).", "PBEsol+U single point, 2 runs (18 atoms, 12 k-points, spin-polarised): 8 to 11 s each on 4 vCPUs (AMD EPYC).", "PBEsol+U search for the lowest filling of the orbitals (18 atoms, 12 k-points, spin-polarised, light settings): 46 s on 4 vCPUs (AMD EPYC).", "r²SCAN single point with independent-particle optics, 2 runs (18 atoms, 144 k-points, spin-polarised): 39 s (1 k-point for the optics, 49 empty bands) and 12 min (86 empty bands, k·p interpolation between the k-points) on 16 vCPUs (Intel Xeon).", "Together these used 5.0 vCPU-hours."]}}